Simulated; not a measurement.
{"material": "BePd on O-terminated diamond(001)", "family": "contacts to diamond", "design": {"semiconductor": "diamond", "face": "(001)", "contact": "BePd", "termination": "O"}, "name": "BePd on O-terminated diamond(001)", "semiconductor": "diamond", "semiconductor_face": "(001)", "contact": "BePd", "contact_structure": "relaxed from COD 9008808", "contact_space_group": "Pm-3m", "spin": "none, so any magnetic order is left out", "terminating_element": "O", "segregated_element": null, "method": "Periodic cells of alternating semiconductor and contact, each with two interfaces and its own orientation of the contact, which takes the strain. The learned potential PET-MAD chose each cell's endings and arrangement. Our DFT code then relaxed all but the semiconductor's middle in r²SCAN (PAW, 480 eV). A barrier joins r²SCAN's Fermi level to the bulk's HSE06 band edges through the electrostatic potential in that middle, with spin–orbit coupling in the valence edge. It and the interface energy are means of the cell's two interfaces. The interface energy is against the bulk semiconductor and the strained contact, whose strain energy is the learned potential's, at the chemical potentials given, which are in the middle of any range that is left free, and against the pure element for any added atoms. That with no reservoir has each cell at the potentials that favour it least, of those that the two crystals allow. A relaxation has settled once its forces are under 0.12 eV/Å and the next step promises under 0.03 eV, or once they are under 0.35 eV/Å and two steps have gained under 0.03 eV.", "check_against_measurements": {"summary": "This method failed its comparison with measurements on such contacts. Against published hole barriers of 38 contacts on bare or terminated diamond, it was 0.62 eV off (root mean square), and 0.31 eV too high on average. The difference between two contacts or terminations was 0.66 eV off, which ties with the 0.67 eV of predicting none. Compounds and interface energies are unchecked. That comparison came before terminated faces were made to keep their order, and a rerun of most of those cases was no better. The calculated gap is 5.30 eV, against a measured 5.47 (as quoted by Baumann and Nemanich, Journal of Applied Physics 83, 2072, 1998). So these values are this method's, and aren't known to be a real contact's.", "properties": {}}, "notes": ["with one cell, the barrier is that of the arrangement found, and another search could give a different one", "the interface energy includes the added atoms' binding, against their own gas or crystal, so it can be negative", "every interface is clean and at 0 K; the search lets the outer 3 to 4 Å of each crystal mix, which for a reactive metal can take up most or all of the contact, as that may be only 11 Å thick", "the search is short and can miss the lowest arrangement, and the barriers have no image lowering or band bending", "the k-mesh is shifted to leave out the zone's centre, so states at a band's very edge aren't sampled; a negative barrier means that the Fermi level lies in the band, and its size is rough", "VASP supplied the band edges' small steps from the k-mesh to the true extrema, and the spin–orbit shift", "each face has one terminating atom for each of its outer atoms, and the search favoured arrangements that keep that layer on it under the contact"], "electron_barrier_eV": 3.25, "hole_barrier_eV": 2.04, "hse06_band_gap_eV": 5.3, "interface_energy_J_per_m2": -3.13, "interface_energy_with_no_reservoir_J_per_m2": -2.54, "values_are": "means over the cells", "cells_without_a_result": 0, "barrier_standard_error_eV": 0.52, "barrier_standard_error_is": "from the 0.52 eV by which such a contact's cells usually scatter", "chemical_potentials_against_the_elements_eV": {"C": 0.0, "Be": -0.58, "Pd": -0.58}, "cells": [{"contact_face": "(100)", "contact_strains_percent": [0.1, 0.1], "area_angstrom2": 31.7, "formula": "C95Be20O10Pd16", "electron_barrier_eV": 3.25, "hole_barrier_eV": 2.04, "interface_energy_J_per_m2": -3.13, "rough_electron_barriers_at_the_semiconductors_upper_and_lower_faces_from_the_field_in_its_middle_eV": [3.31, 3.2], "k_mesh": [6, 6, 1], "largest_force_eV_per_angstrom": 0.274, "relaxation_settled": true, "thickest_mixed_layer_angstrom": 0.0, "contact_atoms": 36, "contact_atoms_over_3.6_angstrom_from_the_semiconductors": 28, "structure_from_the_learned_potential": {"lattice_angstrom": [[2.518, 5.035, 0.0], [-5.035, 2.518, 0.0], [0.494, 2.291, 32.513]], "species": ["Be", "Be", "Be", "Be", "Pd", "Pd", "Pd", "Pd", "Be", "Be", "Be", "O", "Be", "O", "O", "O", "O", "C", "C", "C", "C", "C", "C", "C", "C", "C", "C", "C", "C", "C", "C", "C", "C", "C", "C", "C", "C", "C", "C", "C", "C", "C", "C", "C", "C", "C", "C", "C", "C", "C", "C", "C", "C", "C", "C", "C", "C", "C", "C", "C", "C", "C", "C", "C", "C", "C", "C", "C", "C", "C", "C", "C", "C", "C", "C", "C", "C", "C", "C", "C", "C", "C", "C", "C", "C", "C", "C", "C", "C", "C", "C", "C", "C", "C", "C", "C", "C", "C", "C", "C", "C", "C", "C", "C", "C", "C", "C", "C", "C", "C", "C", "C", "O", "O", "O", "O", "Be", "O", "Be", "Be", "Be", "Pd", "Pd", "Pd", "Pd", "Be", "Be", "Be", "Be", "Pd", "Pd", "Pd", "Pd", "Be", "Be", "Be", "Be", "Pd", "Pd", "Pd", "Pd"], "cartesian_positions_angstrom": [[0.225, 4.902, -14.297], [-1.076, 2.407, -14.198], [-2.268, 6.122, -14.183], [-3.479, 3.642, -14.157], [0.869, 2.977, -12.905], [-0.409, 0.443, -12.878], [-2.892, 1.701, -12.862], [-1.585, 4.278, -12.753], [-3.568, 3.585, -11.634], [-2.733, 6.458, -11.119], [0.376, 5.273, -11.074], [0.965, 4.042, -10.28], [-1.728, 4.246, -10.246], [-3.175, 3.717, -10.129], [-1.909, 5.898, -9.933], [-2.344, 1.283, -9.648], [-0.17, 1.242, -9.634], [-3.944, 3.762, -8.985], [-1.12, 6.232, -8.908], [0.724, 3.822, -8.879], [-0.864, 3.795, -8.804], [-1.247, 1.274, -8.78], [-3.789, 2.504, -8.073], [1.206, 2.521, -8.095], [-1.219, 2.548, -7.965], [-1.172, 5.03, -7.958], [1.2, 5.036, -7.96], [-2.516, 5.038, -7.183], [-2.518, 2.549, -7.142], [-2.523, 7.515, -7.144], [0.014, 2.488, -7.078], [0.008, 5.073, -7.023], [-2.528, 3.784, -6.254], [-2.514, 6.285, -6.248], [0.014, 1.239, -6.223], [-2.509, 1.29, -6.195], [0.02, 3.777, -6.191], [-1.253, 3.779, -5.343], [-1.254, 6.3, -5.335], [-3.77, 3.775, -5.34], [-1.248, 1.262, -5.329], [1.27, 3.772, -5.326], [-1.265, 5.036, -4.451], [-3.775, 2.52, -4.448], [-3.773, 5.036, -4.443], [-1.259, 2.518, -4.448], [1.258, 5.036, -4.445], [0.0, 5.036, -3.561], [-2.518, 2.518, -3.561], [-2.518, 5.036, -3.561], [0.0, 0.0, -3.561], [0.0, 2.518, -3.561], [0.0, 6.294, -2.67], [-2.518, 3.777, -2.67], [-2.518, 6.294, -2.67], [0.0, 1.259, -2.67], [0.0, 3.777, -2.67], [1.259, 3.777, -1.78], [-1.259, 1.259, -1.78], [-1.259, 3.777, -1.78], [-1.259, 6.294, -1.78], [-3.777, 3.777, -1.78], [1.259, 5.036, -0.89], [-1.259, 2.518, -0.89], [-1.259, 5.036, -0.89], [-3.777, 2.518, -0.89], [1.259, 2.518, -0.89], [-2.518, 5.036, 0.0], [0.0, 0.0, 0.0], [0.0, 2.518, 0.0], [0.0, 5.036, 0.0], [-2.518, 2.518, 0.0], [-2.518, 6.294, 0.89], [0.0, 1.259, 0.89], [0.0, 3.777, 0.89], [-2.518, 1.259, 0.89], [-2.518, 3.777, 0.89], [-1.259, 3.777, 1.78], [-1.259, 6.294, 1.78], [-3.777, 3.777, 1.78], [1.259, 3.777, 1.78], [-1.259, 1.259, 1.78], [-1.259, 5.036, 2.67], [-3.777, 2.518, 2.67], [1.259, 2.518, 2.67], [1.259, 5.036, 2.67], [-1.259, 2.518, 2.67], [0.0, 2.518, 3.561], [0.0, 5.036, 3.561], [-2.518, 2.518, 3.561], [-2.518, 5.036, 3.561], [0.0, 0.0, 3.561], [-2.498, 3.775, 4.418], [-0.004, 1.247, 4.425], [-0.022, 6.289, 4.448], [0.012, 3.791, 4.476], [-2.527, 6.302, 4.476], [-3.746, 3.775, 5.253], [-1.293, 1.249, 5.309], [-1.231, 3.773, 5.361], [-1.298, 6.314, 5.372], [1.267, 3.781, 5.417], [-3.782, 4.954, 6.188], [-3.784, 2.596, 6.184], [-1.236, 2.468, 6.195], [-1.27, 5.043, 6.285], [1.253, 5.108, 6.327], [-2.519, 2.544, 6.999], [0.019, 2.142, 7.038], [-2.561, 4.857, 7.118], [0.038, 0.571, 7.096], [-0.023, 5.191, 7.211], [-2.456, 3.621, 7.832], [-2.654, 1.444, 7.876], [-2.819, 5.689, 8.15], [-0.03, 4.432, 8.364], [0.578, 3.001, 8.488], [-4.828, 2.825, 8.478], [-1.692, 6.492, 8.868], [-4.55, 3.466, 9.834], [-0.384, 4.694, 9.874], [-2.434, 4.051, 11.086], [0.112, 2.791, 11.086], [-1.18, 6.558, 11.153], [1.339, 5.324, 11.299], [-1.799, 2.234, 12.473], [-3.044, 5.893, 12.486], [-0.602, 4.654, 12.524], [-4.259, 3.436, 12.534], [0.092, 2.794, 13.967], [-2.425, 4.052, 13.997], [1.356, 5.311, 14.035], [-1.155, 6.57, 13.995], [-0.527, 4.68, 15.409], [-3.052, 5.95, 15.387], [-1.782, 2.16, 15.415], [-4.327, 3.422, 15.409], [0.102, 2.801, 16.804], [-2.431, 4.06, 16.804], [1.351, 5.306, 16.824], [-1.167, 6.569, 16.832]]}, "structure_relaxed_in_r2scan": {"lattice_angstrom": [[2.518, 5.035, 0.0], [-5.035, 2.518, 0.0], [0.492, 2.308, 32.474]], "species": ["Be", "Be", "Be", "Be", "Pd", "Pd", "Pd", "Pd", "Be", "Be", "Be", "O", "Be", "O", "O", "O", "O", "C", "C", "C", "C", "C", "C", "C", "C", "C", "C", "C", "C", "C", "C", "C", "C", "C", "C", "C", "C", "C", "C", "C", "C", "C", "C", "C", "C", "C", "C", "C", "C", "C", "C", "C", "C", "C", "C", "C", "C", "C", "C", "C", "C", "C", "C", "C", "C", "C", "C", "C", "C", "C", "C", "C", "C", "C", "C", "C", "C", "C", "C", "C", "C", "C", "C", "C", "C", "C", "C", "C", "C", "C", "C", "C", "C", "C", "C", "C", "C", "C", "C", "C", "C", "C", "C", "C", "C", "C", "C", "C", "C", "C", "C", "C", "O", "O", "O", "O", "Be", "O", "Be", "Be", "Be", "Pd", "Pd", "Pd", "Pd", "Be", "Be", "Be", "Be", "Pd", "Pd", "Pd", "Pd", "Be", "Be", "Be", "Be", "Pd", "Pd", "Pd", "Pd"], "cartesian_positions_angstrom": [[0.196, 4.899, -14.241], [-1.096, 2.373, -14.157], [-2.292, 6.084, -14.162], [-3.504, 3.645, -14.139], [0.829, 2.97, -12.875], [-0.417, 0.412, -12.906], [-2.916, 1.703, -12.831], [-1.62, 4.271, -12.762], [-3.618, 3.586, -11.623], [-2.718, 6.507, -11.106], [0.344, 5.188, -11.155], [0.961, 4.011, -10.288], [-1.737, 4.222, -10.289], [-3.193, 3.718, -10.125], [-1.905, 5.896, -9.942], [-2.348, 1.286, -9.64], [-0.176, 1.221, -9.619], [-3.955, 3.762, -8.983], [-1.114, 6.233, -8.919], [0.716, 3.818, -8.892], [-0.867, 3.789, -8.817], [-1.254, 1.27, -8.776], [-3.792, 2.502, -8.082], [1.202, 2.526, -8.102], [-1.218, 2.548, -7.97], [-1.172, 5.026, -7.97], [1.188, 5.027, -7.975], [-2.517, 5.047, -7.191], [-2.516, 2.547, -7.146], [-2.534, 7.517, -7.156], [0.01, 2.486, -7.083], [0.003, 5.064, -7.032], [-2.532, 3.789, -6.263], [-2.52, 6.288, -6.258], [0.008, 1.237, -6.225], [-2.516, 1.285, -6.206], [0.009, 3.771, -6.201], [-1.264, 3.778, -5.345], [-1.264, 6.297, -5.343], [-3.773, 3.772, -5.344], [-1.255, 1.266, -5.331], [1.265, 3.771, -5.338], [-1.262, 5.036, -4.453], [-3.778, 2.516, -4.452], [-3.774, 5.034, -4.451], [-1.26, 2.522, -4.448], [1.261, 5.035, -4.449], [0.0, 5.036, -3.561], [-2.518, 2.518, -3.561], [-2.518, 5.036, -3.561], [0.0, 0.0, -3.561], [0.0, 2.518, -3.561], [0.0, 6.294, -2.67], [-2.518, 3.777, -2.67], [-2.518, 6.294, -2.67], [0.0, 1.259, -2.67], [0.0, 3.777, -2.67], [1.259, 3.777, -1.78], [-1.259, 1.259, -1.78], [-1.259, 3.777, -1.78], [-1.259, 6.294, -1.78], [-3.777, 3.777, -1.78], [1.259, 5.036, -0.89], [-1.259, 2.518, -0.89], [-1.259, 5.036, -0.89], [-3.777, 2.518, -0.89], [1.259, 2.518, -0.89], [-2.518, 5.036, 0.0], [0.0, 0.0, 0.0], [0.0, 2.518, 0.0], [0.0, 5.036, 0.0], [-2.518, 2.518, 0.0], [-2.518, 6.294, 0.89], [0.0, 1.259, 0.89], [0.0, 3.777, 0.89], [-2.518, 1.259, 0.89], [-2.518, 3.777, 0.89], [-1.259, 3.777, 1.78], [-1.259, 6.294, 1.78], [-3.777, 3.777, 1.78], [1.259, 3.777, 1.78], [-1.259, 1.259, 1.78], [-1.259, 5.036, 2.67], [-3.777, 2.518, 2.67], [1.259, 2.518, 2.67], [1.259, 5.036, 2.67], [-1.259, 2.518, 2.67], [0.0, 2.518, 3.561], [0.0, 5.036, 3.561], [-2.518, 2.518, 3.561], [-2.518, 5.036, 3.561], [0.0, 0.0, 3.561], [-2.496, 3.776, 4.428], [-0.006, 1.252, 4.42], [-0.02, 6.29, 4.449], [0.013, 3.789, 4.479], [-2.527, 6.298, 4.478], [-3.752, 3.78, 5.252], [-1.289, 1.254, 5.307], [-1.23, 3.774, 5.362], [-1.294, 6.307, 5.374], [1.268, 3.781, 5.417], [-3.783, 4.956, 6.191], [-3.79, 2.596, 6.189], [-1.231, 2.471, 6.196], [-1.27, 5.039, 6.293], [1.263, 5.111, 6.333], [-2.519, 2.54, 6.995], [0.019, 2.141, 7.044], [-2.562, 4.861, 7.122], [0.039, 0.573, 7.11], [-0.024, 5.196, 7.222], [-2.458, 3.619, 7.818], [-2.658, 1.443, 7.868], [-2.819, 5.678, 8.163], [-0.034, 4.436, 8.37], [0.562, 2.996, 8.526], [-4.825, 2.822, 8.482], [-1.727, 6.492, 8.93], [-4.584, 3.515, 9.825], [-0.418, 4.682, 9.882], [-2.453, 4.04, 11.088], [0.104, 2.788, 11.125], [-1.204, 6.542, 11.17], [1.321, 5.317, 11.278], [-1.818, 2.221, 12.448], [-3.058, 5.898, 12.476], [-0.621, 4.64, 12.496], [-4.284, 3.416, 12.515], [0.067, 2.792, 13.957], [-2.453, 4.051, 13.968], [1.338, 5.304, 14.013], [-1.169, 6.561, 13.993], [-0.556, 4.672, 15.396], [-3.068, 5.95, 15.384], [-1.805, 2.161, 15.405], [-4.349, 3.405, 15.394], [0.072, 2.798, 16.775], [-2.463, 4.057, 16.805], [1.335, 5.303, 16.825], [-1.18, 6.556, 16.822]]}}], "notes_on_the_results": {"notes": ["the search could add or remove atoms at the chemical potentials given, as if from a reservoir, and the interface energy includes what that gained; had the two crystals been their only source, with pure elements left over, the same cells would give −2.54 J/m², or less if those elements reacted in turn"]}, "run_times": ["structure search with the learned potential PET-MAD (141 atoms): 704 s on 16 vCPUs (AMD EPYC).", "r²SCAN relaxation in our DFT code (141 atoms): 271 s on 16 vCPUs (Intel Xeon).", "r²SCAN single point in our DFT code (141 atoms): 406 s on 16 vCPUs (Intel Xeon)."]}